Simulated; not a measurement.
{"formula": "HgBeSe2", "space_group": "I-42d", "property": "second-order optical susceptibility", "method": {"name": "r²SCAN perturbation theory to third order, for the electrons at low frequency with the ions held", "program": "The DFT code, with our own scripts for the figures over directions", "known_error": "In our tests on CdTe, ZnGeP₂, GaAs and ZnO, whose gaps in r²SCAN are under 1.5 eV, the largest entries were 1.2, 1.2, 1.35 and 3.2 times those measured with infrared light (ZnO's by Zu et al., arXiv:2304.14532), and a smaller entry was far rougher."}, "notes": ["The response has local fields but no excitons, and keeps r²SCAN's own gap, which is about 1.4 eV on its k-mesh, though a mesh can miss the band edges.", "d is half of χ⁽²⁾, in Voigt's notation with x, y and z along a, b and c. Symmetry, and Kleinman's at low frequency, gives the entries that aren't listed, and all change sign in the inverted crystal.", "A powder's d is Kurtz and Perry's root mean square over orientations, which ignores phase matching. The largest d is a size, without its sign.", "The tests that give the known error had no compound of Hg.", "The values leave out spin–orbit coupling.", "The remaining notes are on the crystal's structure and ground state.", "The gap in r²SCAN is typically 20 to 30% too narrow, by our tests."], "structure": {"cell": {"a": 5.743, "c": 10.849}, "sites": [["Hg", "4a", 0, 0, 0], ["Be", "4b", 0, 0, 0.5], ["Se", "8d", 0.3128, 0.25, 0.125]], "relaxed_in": "r²SCAN", "starting_structure": "a calculated one from the Alexandria database"}, "values": {"powder_d_pm_per_V": 40.8, "largest_d_with_pump_and_harmonic_polarised_alike_pm_per_V": 55.8, "light_polarised_for_that_d": "at θ = 55° from z and φ = 45° from x", "d_pm_per_V": {"d14": 48.3}, "refractive_indices_for_light_polarised": {"across c": 2.864, "along c": 2.69}, "miller_ratio_pm_per_V": 0.125}, "ground_state": {"method": "r²SCAN", "program": "dft", "energy_above_hull_meV_per_atom": 30, "magnetic_order": "none"}, "notes_on_the_results": {"notes": ["Miller's ratio is the powder's d over the cube of the mean linear susceptibility. The run bounds its own numerical error at 0.03 pm/V in an entry of d."]}, "run_times": {"this_property": ["r²SCAN DFPT Raman tensors and χ⁽²⁾ with their ground state (8 atoms, 4×4×4 k-mesh, 8×8×8 k-mesh for the density and further k-points of its own for the field's response): 4.4 min on 16 vCPUs (AMD EPYC)."]}}